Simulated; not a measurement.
{"formula": "ScAl3", "space_group": "Pm-3m", "property": "relaxed structure and ground state", "method": {"name": "revPBE", "program": "dft", "in_general": "The crystal is relaxed with density functional theory in a plane-wave PAW code, using revPBE, a GGA functional, with spin. DFT starts from a learned potential's guess (PET-MAD or PET-OMat) where that lies near the starting structure, and from the starting structure too where the guess goes far. A few collinear magnetic orders are tried wherever a moment survives, and the relaxation keeps the starting symmetry unless such an order lowers it. All this is at 0 K, for perfectly ordered crystals, without zero-point energy, spin–orbit coupling, a Hubbard U or long-range dispersion forces."}, "structure": {"cell": {"a": 4.13}, "sites": [["Sc", "1a", 0, 0, 0], ["Al", "3c", 0, 0.5, 0.5]], "relaxed_in": "revPBE", "starting_structure": "a calculated one from the Materials Project", "before_relaxation": {"space_group": "Pm-3m", "cell": {"a": 4.088}, "sites": [["Sc", "1a", 0, 0, 0], ["Al", "3c", 0, 0.5, 0.5]]}}, "values": {"volume_Å3_per_atom": 17.61, "density_g_per_cm3": 2.97, "formation_energy_eV_per_atom": -0.441, "band_gap_eV": 0.0, "magnetic_order": "none"}, "notes_on_the_results": {"notes": ["Relaxed ScAl₃: space group Pm-3m, 4 atoms in the primitive cell, 17.61 Å³ per atom, 2.97 g/cm³", "Neighbours: Sc has 12 Al at 2.92 Å [cuboctahedron]. Al has 4 Sc at 2.92 Å and 8 Al at 2.92 Å [cuboctahedron].", "Formation energy: −0.441 eV per atom, from hcp Sc (space group P6_3/mmc, ferromagnetic in revPBE, unlike the real metal) and fcc Al (space group Fm-3m).", "Magnetism: no moments. No lower state came from starting with parallel or opposed spins.", "Band gap (revPBE): none, so it is a metal. The density of states at the Fermi level, averaged over about 0.1 eV, is 0.33 per eV per atom."]}, "run_times": {"this_calculation": ["revPBE single point, 8 runs: from 1 s (4 atoms, 500 k-points, spin-polarised, light settings) to 4 s (8 atoms, 216 k-points, spin-polarised, light settings) on 4 vCPUs, summing to 17 s.", "revPBE relaxation, 2 runs (4 atoms): 4 s (9×9×9 k-mesh, 5 steps) and 9 s (3,456 k-points, 4 steps) on 4 vCPUs (Intel Xeon).", "revPBE single point with band energies (4 atoms, 686 k-points, bands at 118 k-points): 3 s on 4 vCPUs (Intel Xeon).", "Together these used 2.2 vCPU-minutes."]}}